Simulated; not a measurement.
{"material": "amorphous Fe₇₆P₂₄", "nominal_atomic_percent": {"Fe": 76.0, "P": 24.0}, "how_its_cells_were_made": "The learned potential PET-OMat-S 1.0 cooled 4 melts of about 100 atoms (starting temperature 1500 to 1600 K) at 17 K/ps, with its pressure corrected to DFT's, to 45% of their starting temperature, and then to 300 K in a few ps. VASP, in r²SCAN at one k-point, with collinear spin from a ferromagnetic start, then relaxed each glass's atoms and volume at 0 K. So fast a quench leaves more disorder than a real glass has, and the composition may really crystallise or unmix.", "cell": "Number 2 of 4. One cell's values scatter about the glass's.", "atoms_in_the_cell": {"Fe": 76, "P": 24}, "structure": {"method": "A learned potential's quench, relaxed in r²SCAN by VASP.", "cubic_cell_side_angstrom": 10.593, "positions_angstrom": {"Fe": [[3.85, 5.56, 5.37], [2.01, 4.19, 6.12], [5.93, 1.45, 6.94], [0.76, 3.2, 9.55], [4.32, 2.03, 2.94], [7.1, 7.57, 4.74], [2.18, 9.0, 3.41], [8.4, 0.64, 2.89], [3.75, 6.79, 3.03], [5.04, 8.95, 3.92], [9.69, 4.94, 0.11], [1.39, 5.36, 0.07], [10.19, 1.16, 0.96], [5.63, 9.9, 10.55], [6.1, 0.96, 4.47], [9.03, 3.91, 8.42], [4.93, 7.87, 6.24], [9.59, 0.97, 9.01], [3.75, 0.74, 0.67], [8.1, 9.45, 0.75], [10.31, 9.67, 2.1], [1.6, 6.25, 4.28], [0.69, 3.38, 1.63], [8.22, 2.7, 4.39], [3.78, 6.05, 0.72], [9.62, 6.71, 4.83], [3.17, 3.45, 1.03], [5.47, 2.28, 0.57], [6.25, 5.65, 6.02], [2.37, 6.72, 7.16], [10.58, 4.14, 4.17], [2.22, 7.52, 9.76], [1.64, 2.32, 4.45], [8.95, 8.7, 8.7], [1.66, 9.71, 0.59], [7.64, 1.27, 0.56], [6.12, 6.42, 0.01], [0.79, 8.99, 8.43], [5.93, 0.16, 2.13], [9.8, 10.23, 6.9], [0.28, 5.96, 8.64], [7.32, 4.09, 0.06], [10.28, 5.8, 2.3], [4.64, 3.6, 7.07], [0.87, 8.45, 5.74], [5.49, 4.5, 2.02], [8.33, 6.35, 9.41], [10.31, 7.47, 0.18], [6.47, 4.98, 8.47], [8.46, 1.71, 6.97], [1.76, 0.88, 2.47], [3.14, 4.07, 3.59], [3.94, 8.54, 1.11], [0.36, 0.01, 4.43], [7.17, 9.69, 6.38], [7.42, 0.1, 8.76], [3.15, 0.38, 4.82], [8.62, 5.78, 6.84], [5.34, 9.63, 8.1], [3.53, 1.0, 7.3], [0.37, 2.3, 7.03], [6.13, 7.2, 2.31], [7.15, 3.61, 6.5], [3.31, 9.85, 9.46], [1.5, 0.82, 8.67], [5.69, 3.51, 4.53], [7.93, 5.09, 4.1], [6.84, 7.37, 7.61], [4.54, 7.53, 9.09], [1.68, 7.43, 1.64], [9.04, 9.12, 4.48], [3.08, 4.98, 8.97], [8.79, 3.4, 2.09], [6.91, 2.53, 8.91], [8.65, 7.55, 2.48], [2.96, 9.05, 7.21]], "P": [[5.56, 5.74, 3.95], [4.93, 10.13, 5.94], [1.98, 5.25, 2.2], [5.0, 4.3, 10.25], [8.41, 0.53, 5.15], [5.02, 1.1, 9.17], [3.74, 10.36, 2.66], [9.39, 3.69, 6.1], [6.68, 2.4, 2.59], [4.58, 5.96, 7.47], [3.78, 2.57, 5.25], [0.16, 7.92, 3.39], [6.88, 8.37, 9.6], [7.93, 5.64, 1.55], [2.45, 2.98, 8.01], [10.33, 1.93, 3.18], [3.07, 7.8, 5.08], [0.44, 5.87, 6.29], [7.25, 9.19, 3.01], [10.17, 9.77, 10.3], [9.16, 2.77, 10.36], [1.79, 1.67, 0.3], [8.84, 8.08, 6.5], [1.44, 0.1, 6.44]]}}, "density": {"method": "The volume that VASP's r²SCAN gave after the learned potential's quench.", "known_error": "Against 31 measured amorphous metals it was 3% high on average, and its root-mean-square error in a change was 9%.", "g_per_cm3": 6.97}}